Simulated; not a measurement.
{"series": "Knocking atoms off fluorinated monoclinic HfO₂(001), with 7.6 bridging F per nm², then modified (added HF: 1 in the cell, or 0.9 per nm²), along the normal", "what_changes": "the kicked atoms", "about": "These values are gathered from the members' own records, and the series may have further members that aren't given here. A pair of members is compared in the methods that have both. The methods disagree on it if two put it in opposite orders, each by more than any stated margin, and it's otherwise too close to tell if one is within that margin. Signs are counted likewise. A percentage is null where the mean size is within the margin. Agreement between methods doesn't show that they're right.", "quantities": [{"quantity": "the least kick that takes it off, in eV", "methods_and_checks": ["Molecular dynamics in r²SCAN in VASP, on few k-points, with each threshold found to within 3%. Where surfaces are compared, each has one site, chosen for its few bonds to the host, and beside a foreign atom if any is. It needn't be the easiest site. A group's atoms all get the same velocity, and the threshold for a recoil of just one of them could be quite different. A sample was searched again in other functionals. Three thresholds in r²SCAN were checked against electron-beam damage. A threshold's largest part is the energy to free an atom, which was checked by 24 elements' cohesive energies, without zero-point or spin–orbit terms. In r²SCAN those are a mean of 0.36 eV (6%) off, and the differences between elements 0.51 eV (25%), of which 94% have the right sign. The three thresholds meet the marks that were set beforehand, and those differences miss theirs, of 20%. Neither check has a surface of this sort, so it's unchecked."], "members": [{"member": "F from atom 104, with 1 bond to Hf", "note": "Its own record lists doubts.", "r²SCAN": 8.02}, {"member": "H from atom 105, with 1 bond to O", "r²SCAN": 5.53}, {"member": "HfF from atom 88, with 6 bonds to F and O", "note": "HfF₃(OH) leaves. Its own record lists doubts.", "r²SCAN": 13.8}, {"member": "HfF₃ from atom 88, with 6 bonds to Hf and O", "note": "HfF₃(OH) leaves. Its own record lists doubts.", "r²SCAN": 11.6}, {"member": "OH from atom 98, with 2 bonds to Hf", "r²SCAN": 7.26}]}, {"quantity": "the frozen removal energy, in eV", "methods_and_checks": ["In VASP, on few k-points. The energy to take the kicked atoms far away with every atom frozen, theirs and the slab's, as single points on the r²SCAN structure. The slab and the free atoms are each neutral, and each the lowest that a few starting spins led to. The other methods start from r²SCAN's electronic states, and only rVV10 has long-range dispersion. Nothing relaxes, so it's more than a desorption energy. It can't be measured."], "members": [{"member": "F from atom 104, with 1 bond to Hf", "note": "Its own record lists doubts.", "r²SCAN": 7.25, "r²SCAN+rVV10": 7.3, "PBEsol": 7.53, "RPBE": 6.9, "HSE06": 7.04}, {"member": "H from atom 105, with 1 bond to O", "r²SCAN": 5.41, "r²SCAN+rVV10": 5.44, "PBEsol": 5.57, "RPBE": 5.12, "HSE06": 5.5}, {"member": "HfF from atom 88, with 6 bonds to F and O", "note": "Its own record lists doubts.", "r²SCAN": 20.76, "r²SCAN+rVV10": 21.14, "PBEsol": 20.27, "RPBE": 18.06, "HSE06": 20.85}, {"member": "HfF₃ from atom 88, with 6 bonds to Hf and O", "note": "Its own record lists doubts.", "r²SCAN": 13.93, "r²SCAN+rVV10": 14.46, "PBEsol": 13.39, "RPBE": 10.99, "HSE06": 13.71}, {"member": "OH from atom 98, with 2 bonds to Hf", "r²SCAN": 6.43, "r²SCAN+rVV10": 6.55, "PBEsol": 6.68, "RPBE": 5.71, "HSE06": 6.28}], "agreement": {"margin": 0.1, "all methods": {"on_each_member's_sign": {"agree": 5, "disagree": 0}, "on_each_pair's_order": {"agree": 10, "disagree": 0}}, "r²SCAN+rVV10 against r²SCAN": {"on_each_member's_sign": {"agree": 5, "disagree": 0}, "on_each_pair's_order": {"agree": 10, "disagree": 0}, "mean_difference": 0.222, "mean_absolute_difference_as_percent_of_the_mean_size": 2.1, "mean_absolute_difference_in_changes_between_members_as_percent_of_their_mean_size": 3.5}, "PBEsol against r²SCAN": {"on_each_member's_sign": {"agree": 5, "disagree": 0}, "on_each_pair's_order": {"agree": 10, "disagree": 0}, "mean_difference": -0.068, "mean_absolute_difference_as_percent_of_the_mean_size": 3.2, "mean_absolute_difference_in_changes_between_members_as_percent_of_their_mean_size": 6.2}, "RPBE against r²SCAN": {"on_each_member's_sign": {"agree": 5, "disagree": 0}, "on_each_pair's_order": {"agree": 10, "disagree": 0}, "mean_difference": -1.4, "mean_absolute_difference_as_percent_of_the_mean_size": 13.0, "mean_absolute_difference_in_changes_between_members_as_percent_of_their_mean_size": 20.0}, "HSE06 against r²SCAN": {"on_each_member's_sign": {"agree": 5, "disagree": 0}, "on_each_pair's_order": {"agree": 10, "disagree": 0}, "mean_difference": -0.08, "mean_absolute_difference_as_percent_of_the_mean_size": 1.4, "mean_absolute_difference_in_changes_between_members_as_percent_of_their_mean_size": 2.4}}}]}